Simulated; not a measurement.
{"material": "Rh(001) on Zr-ended SrZrO₃(010) (orthorhombic perovskite structure)", "family": "metal films on oxides and halides", "design": {"metal": "Rh(001)", "substrate": "SrZrO3(010):Zr"}, "interface": "Rh(001) on Zr-ended SrZrO₃(010) (orthorhombic perovskite structure)", "metal_structure": "fcc", "model": "A clean film on a clean face, at 0 K. It is strained to a common cell with at least six of its atoms to a layer, and never to a smaller one or a multiple of that, even where the two lattices match, so it usually meets the face at many different sites. The work of adhesion is the work to part them, or twice the metal's surface energy if that is less. The contact angle follows from it by the Young–Dupré equation.", "method": "r²SCAN+rVV10 with PAW at 450 eV, in the DFT code. The learned potential PET-MAD searched for the face's reconstruction and the film's placing, and DFT relaxed the lowest that it found, with the ceramic's lower half held and the film's outer layers rigid. There is no dipole correction. Each material's crystal and surface energy, and an insulator's band edges, were calculated once beforehand, and aren't among this design's timed runs.", "check_against_measurements": {"summary": "The work of adhesion was compared with published wetting, mostly read at second hand (Harding 1970, Ogino 1973, Li 1992, Gladkikh 2015, and others). Nearly all is of liquid drops, whose works were divided by 0.78, the median ratio of the liquids' measured tensions to the calculated surface energies. On 46 pairs, changes were 0.73 J/m² off, against 0.84 for predicting none, but changes of substrate alone were no better than predicting none, and Fe, Co and Ni on silica came out about 1 J/m² too low. So the least change is supported only for a change of metal. A single contact angle, fitted to all pairs, does better, at 0.60. Pairs that reacted in the laboratory were left out, though some are allowed here, such as Ti on MgO. The angle was not scored, and the height and the barrier are unchecked. Three pairs that were found later, on Y₂O₃ and BaTiO₃, were missed by 0.4 to 0.6 J/m², and leave those figures nearly as they are. Only 16 of the listed crystals were compared, so the rest are unchecked, as are films of Sb, Bi and compounds.", "properties": {"work of adhesion": {"bar": "missed, with an error in a change of 0.73 J/m² where at most 0.45 was allowed, and 73% of signs right where 80% were needed", "least_change_taken_as_resolved": "0.8 J/m²"}}, "failed": {"a work of adhesion's change between two substrates": "an error in a change of 0.68 J/m², against a bar of 0.45 and 0.60 for predicting no change"}}, "warnings": ["This face's ending names its highest atoms, or an ionic crystal's highest cation, which needn't make up its whole outer plane."], "caution": "Some of these results are doubtful; see the notes after them.", "work_of_adhesion_J_per_m2": 1.71, "work_to_part_J_per_m2": 1.71, "work_to_part_before_sides_relax_J_per_m2": 2.42, "work_to_part_by_PET_MAD_J_per_m2": 1.09, "given_back_as_sides_relax_J_per_m2": {"film": 0.19, "ceramic": 0.52}, "contact_angle_degrees": 116, "metal_surface_energy_J_per_m2": 3.08, "ceramic_surface_energy_mean_of_both_faces_J_per_m2": 1.45, "first_layer_above_highest_ceramic_atom_angstrom": 1.74, "first_layer_to_nearest_ceramic_atom": {"Rh–Sr": {"least_angstrom": 4.21, "mean_angstrom": 4.68, "film_atoms": 9, "film_atoms_near_the_least": 3, "near_means_within_angstrom": 0.35}, "Rh–O": {"least_angstrom": 2.09, "mean_angstrom": 2.67, "film_atoms": 9, "film_atoms_near_the_least": 4, "near_means_within_angstrom": 0.35}, "Rh–Zr": {"least_angstrom": 2.65, "mean_angstrom": 2.9, "film_atoms": 9, "film_atoms_near_the_least": 7, "near_means_within_angstrom": 0.35}}, "in_the_top_angstrom_of_a_cell_of_the_bare_face": "4 O and 2 Zr", "area_angstrom2": 67.3, "film_principal_strains": [0.025, 0.0165], "angle_as_laid_between_film_shortest_in_plane_bond_and_face_shortest_repeat_degrees": 44.8, "k_mesh": [3, 3, 1], "electron_barrier_with_HSE06_edges_eV": 2.36, "ceramic_HSE06_gap_on_its_mesh_eV": 5.34, "barrier_range_over_the_middle_atoms_eV": 0.55, "barrier_definition": "The bulk's HSE06 conduction edge, lined up on the electrostatic potential at the slab's middle atoms, less the slab's r²SCAN+rVV10 Fermi level. The range is the span of those atoms' line-ups. That span is between single sites of a thin, relaxed slab, and isn't the mean's error. In 173 test designs the innermost atoms alone moved the mean by at most about 0.25 eV.", "bulk_HSE06_and_r2SCAN_edges_seconds_on_16_CPUs": 61, "crystals": ["SrZrO₃ is indexed in Pnma, with a = 5.824 Å, b = 8.187 Å, c = 5.776 Å, as DFT relaxed it. It started from the Crystallography Open Database's entry 1528398, which PET-MAD relaxed first."], "structure_relaxed_by_PET_MAD": {"cell_angstrom": [[5.776, 5.824, 0.0], [-5.776, 5.824, 0.0], [0.0, 0.0, 25.08]], "elements": ["Sr", "Sr", "Sr", "Sr", "O", "O", "O", "O", "O", "O", "O", "O", "Zr", "Zr", "Zr", "Zr", "O", "O", "O", "O", "Sr", "Sr", "Sr", "Sr", "O", "O", "O", "O", "O", "O", "O", "O", "Zr", "Zr", "Zr", "Zr", "O", "O", "O", "O", "Rh", "Rh", "Rh", "Rh", "Rh", "Rh", "Rh", "Rh", "Rh", "Rh", "Rh", "Rh", "Rh", "Rh", "Rh", "Rh", "Rh", "Rh", "Rh", "Rh", "Rh", "Rh", "Rh", "Rh", "Rh", "Rh", "Rh", "Rh", "Rh", "Rh", "Rh", "Rh", "Rh", "Rh", "Rh", "Rh"], "positions_angstrom": [[-2.788, 6.077, 5.641], [2.988, 6.077, 5.641], [-0.1, 3.165, 5.641], [-0.1, 8.989, 5.641], [-2.477, 8.567, 5.5], [-2.477, 2.742, 5.5], [5.365, 5.655, 5.5], [-0.411, 5.655, 5.5], [1.693, 4.632, 7.201], [-4.083, 4.632, 7.201], [1.195, 1.72, 7.201], [1.195, 7.544, 7.201], [2.882, 2.943, 7.485], [-2.894, 2.943, 7.485], [0.006, 0.031, 7.485], [0.006, 5.855, 7.485], [-1.654, 7.069, 7.846], [4.122, 7.069, 7.846], [-1.234, 9.982, 7.846], [-1.234, 4.157, 7.846], [2.922, 5.659, 9.617], [-2.866, 5.671, 9.602], [-0.02, 8.541, 9.593], [-0.038, 2.758, 9.562], [2.423, 2.908, 9.618], [2.436, 8.883, 9.593], [-5.351, 5.948, 9.615], [0.497, 5.958, 9.585], [-1.334, 10.049, 11.135], [-1.275, 4.282, 11.075], [-1.541, 7.153, 11.117], [4.248, 7.21, 11.123], [-5.864, 5.776, 11.601], [-0.035, 5.794, 11.606], [2.964, 2.862, 11.624], [2.975, 8.76, 11.589], [1.216, 1.564, 12.283], [1.329, 7.512, 11.898], [1.625, 4.475, 11.865], [-4.028, 4.755, 11.863], [-0.189, 5.971, 14.242], [1.78, 4.165, 13.931], [-1.993, 7.925, 14.128], [-1.996, 3.996, 14.076], [-0.075, 2.124, 13.927], [-3.786, 5.879, 13.646], [1.702, 7.817, 13.935], [3.789, 5.972, 14.025], [-0.168, 9.852, 14.047], [-0.098, 7.937, 15.912], [1.827, 5.985, 15.872], [3.711, 4.054, 15.823], [-2.135, 5.958, 15.876], [-0.092, 3.977, 15.864], [1.797, 2.063, 15.776], [-3.977, 4.027, 15.756], [-2.005, 2.07, 15.766], [-0.102, 0.148, 15.807], [-0.124, 5.969, 17.686], [1.801, 4.028, 17.686], [-2.049, 7.911, 17.686], [-2.049, 4.028, 17.686], [-0.124, 2.086, 17.686], [-3.975, 5.969, 17.686], [1.801, 7.911, 17.686], [3.727, 5.969, 17.686], [-0.124, 9.852, 17.686], [-0.124, 7.911, 19.58], [1.801, 5.969, 19.58], [3.727, 4.028, 19.58], [-2.049, 5.969, 19.58], [-0.124, 4.028, 19.58], [1.801, 2.086, 19.58], [-3.975, 4.028, 19.58], [-2.049, 2.086, 19.58], [-0.124, 0.145, 19.58]]}, "structure_relaxed_by_DFT": {"cell_angstrom": [[5.776, 5.824, 0.0], [-5.776, 5.824, 0.0], [0.0, 0.0, 25.08]], "elements": ["Sr", "Sr", "Sr", "Sr", "O", "O", "O", "O", "O", "O", "O", "O", "Zr", "Zr", "Zr", "Zr", "O", "O", "O", "O", "Sr", "Sr", "Sr", "Sr", "O", "O", "O", "O", "O", "O", "O", "O", "Zr", "Zr", "Zr", "Zr", "O", "O", "O", "O", "Rh", "Rh", "Rh", "Rh", "Rh", "Rh", "Rh", "Rh", "Rh", "Rh", "Rh", "Rh", "Rh", "Rh", "Rh", "Rh", "Rh", "Rh", "Rh", "Rh", "Rh", "Rh", "Rh", "Rh", "Rh", "Rh", "Rh", "Rh", "Rh", "Rh", "Rh", "Rh", "Rh", "Rh", "Rh", "Rh"], "positions_angstrom": [[-2.788, 6.077, 5.641], [2.988, 6.077, 5.641], [-0.1, 3.165, 5.641], [-0.1, 8.989, 5.641], [-2.477, 8.567, 5.5], [-2.477, 2.742, 5.5], [5.365, 5.655, 5.5], [-0.411, 5.655, 5.5], [1.693, 4.632, 7.201], [-4.083, 4.632, 7.201], [1.195, 1.72, 7.201], [1.195, 7.544, 7.201], [2.882, 2.943, 7.485], [-2.894, 2.943, 7.485], [0.006, 0.031, 7.485], [0.006, 5.855, 7.485], [-1.654, 7.069, 7.846], [4.122, 7.069, 7.846], [-1.234, 9.982, 7.846], [-1.234, 4.157, 7.846], [2.926, 5.652, 9.608], [-2.861, 5.666, 9.573], [-0.022, 8.541, 9.584], [-0.039, 2.762, 9.565], [2.412, 2.904, 9.601], [2.421, 8.887, 9.579], [-5.339, 5.946, 9.608], [0.507, 5.946, 9.575], [-1.337, 10.04, 11.137], [-1.288, 4.29, 11.072], [-1.545, 7.147, 11.1], [4.231, 7.202, 11.116], [-5.863, 5.778, 11.576], [-0.016, 5.801, 11.578], [2.953, 2.839, 11.587], [2.971, 8.768, 11.553], [1.18, 1.6, 12.227], [1.322, 7.516, 11.856], [1.622, 4.472, 11.834], [-4.056, 4.741, 11.865], [-0.178, 5.972, 14.214], [1.777, 4.151, 13.895], [-2.014, 7.929, 14.094], [-2.01, 3.985, 14.046], [-0.1, 2.111, 13.873], [-3.821, 5.905, 13.666], [1.71, 7.826, 13.9], [3.76, 5.973, 13.996], [-0.161, 9.846, 13.999], [-0.086, 7.941, 15.868], [1.827, 5.982, 15.834], [3.712, 4.051, 15.789], [-2.14, 5.956, 15.838], [-0.069, 3.964, 15.818], [1.791, 2.056, 15.759], [-3.976, 4.024, 15.744], [-2.016, 2.067, 15.751], [-0.104, 0.147, 15.78], [-0.122, 5.966, 17.652], [1.803, 4.025, 17.652], [-2.047, 7.908, 17.652], [-2.047, 4.025, 17.652], [-0.122, 2.083, 17.652], [-3.973, 5.966, 17.652], [1.803, 7.908, 17.652], [3.729, 5.966, 17.652], [-0.122, 9.849, 17.652], [-0.122, 7.907, 19.547], [1.803, 5.966, 19.547], [3.729, 4.024, 19.547], [-2.047, 5.966, 19.547], [-0.122, 4.024, 19.547], [1.803, 2.083, 19.547], [-3.973, 4.024, 19.547], [-2.047, 2.083, 19.547], [-0.122, 0.142, 19.547]]}, "notes_on_the_results": {"warnings": ["The ceramic's top, from which the height is taken, is at its highest O, and 0.39 Å above the bare face's. Of the atoms in its outer 1 Å, 1 of 8 O has risen by 0.39 Å and 4 of 8 O have sunk by 0.17 to 0.24 Å. The rest have kept their heights within 0.1 Å."]}, "run_times": ["search of a film's placings with PET-MAD (76 atoms): 59 s on 16 vCPUs (Intel Xeon).", "r²SCAN+rVV10 relaxation of a slab, 5 runs (36 to 76 atoms): 22 to 206 s each on 16 vCPUs (AMD EPYC, Intel Xeon).", "r²SCAN+rVV10 levels of a slab (76 atoms): 54 s on 16 vCPUs (AMD EPYC)."]}